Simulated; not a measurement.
{"title": "Diffusion of Re through ε-TaN, by Ta vacancies", "series": ["Guests in ε-TaN, on the Ta site", "Re in conducting nitrides, on a metal's site"], "method": "Plane-wave PAW DFT in our DFT code, in a neutral periodic cell of the ideal crystal, of fixed size, at 0 K, with no zero-point energy or spin–orbit coupling. The learned potential PET-OMat-S 1.0 proposed starting structures, and gives none of the values. r²SCAN relaxed them with quicker settings: a 2×2×2 k-mesh, a smearing of 0.2 eV, coarser grids, larger cores for a host's late metals, and plane waves that fade out around 390 eV. r²SCAN's energies are single points at those structures, on a 5×4×4 mesh (interpolated from a coarser one) with that cutoff at 510 eV and a search for lower electronic and magnetic states, and are extrapolated from a smearing of 0.1 eV to none. PBEsol, RPBE and optB86b-vdW gave single points on the coarse mesh, with spin only where r²SCAN has moments and with those structures stretched to each one's own lattice, and take r²SCAN's correction for the mesh. Tantalum has 13 valence electrons.", "search": "The potential found 28 forms and tried 118 paths between them. r²SCAN then made 20 relaxations, screened the saddles that could matter by single points, and made 5 climbing-image elastic bands, from bent starts. No saddle's vibrations were calculated. The search allows one vacancy, within 6.1 Å of the guest, and at most one host atom on a wrong site, so it leaves out clusters of vacancies. This is diffusion through the perfect lattice, while in a real film grain boundaries are often much faster.", "definitions": "The migration barrier is the highest saddle of the lowest path found on which the guest can travel without end, over the defect's lowest form. The pair has to travel as a whole, so the vacancy must also get round the guest, or leave it and come back. A binding energy is positive where the two attract. The activation energies are the highest saddle over the lone guest on its site, with and without the cost of making the vacancy, and hold at low temperature while few guests are paired. But where a vacancy costs less than the binding energy, most guests on these sites are paired in equilibrium, so the one with equilibrium vacancies counts from the pair, and equals the migration barrier. Clusters aren't allowed for. A guest that prefers another sort of site has to pay that difference too. A removed host atom goes to a reservoir at either of two limits. Each is where the host meets that pure element (body-centred cubic Ta; N₂ gas) or, if that comes first, where the other element's vacancies cost nothing. Each method has its own limits, which are named as in r²SCAN. These are outer bounds, which ignore antisites, the host's other compounds and any that the guest would form. A relaxation volume is by how much the defect would swell the crystal at a fixed shape (which the bulk modulus also assumes), and directions are on the conventional cell's three axes.", "known_errors": "Against measurements, the main method's activation energies with equilibrium vacancies, taken at a pure element's chemical potential or midway between the two and not at these records' narrower limits, were 51% off on average (2.25 eV, and at worst 101% too high, for Mo in MoSi₂) for 10 cases in TiC, ZrC, NbC, NiAl, MoSi₂, TiSi₂, CoSi₂ and TiN, and 9 were too high. That misses our mark for the values. The other functionals erred alike. The cell's size and the search's limits explain a part. The rest, which wasn't tested, is probably that real samples are off stoichiometry, and diffuse by clusters of defects or along boundaries. So diffusion in a real film may be many decades faster. The barrier wasn't checked apart from the other terms. In tests, a final mesh 1.6 times as dense moved 9 barriers by 0.01 eV on average (0.4% of their size, and 0.03 eV at most), and 21 vacancies' formation energies by 0.03 eV on average (1.4% of their size, and 0.13 eV at most). Cells of twice the size moved 14 barriers by 0.09 eV on average (3.0% of their size, and 0.39 eV at most), and 12 vacancies' formation energies by 0.07 eV on average (2.3% of their size, and 0.29 eV at most). VASP in our DFT code's place moved 7 barriers by 0.01 eV on average (0.3% of their size, and 0.02 eV at most), and 4 vacancies' formation energies by 0.01 eV on average (0.3% of their size, and 0.02 eV at most). The search can miss a lower path or form. Of 53 routes that a test searched again, twice as hard and with other potentials, 4 ended with a saddle or a resting form over 0.1 eV lower, and 2 with one that much higher, by up to 23% of the barrier. Binding energies are less sure in proportion. The denser mesh moved 7 of them by 0.03 eV on average (9% of their size, and 0.06 eV at most), and the larger cells moved 10 by 0.04 eV (10%, and 0.14 eV at most).", "host": {"name": "ε-TaN", "structure": "the hexagonal ε phase", "space_group": "P-62m (189)", "r²SCAN lattice constants, Å": [5.201, 5.201, 2.909], "r²SCAN bulk modulus, GPa": 324, "supercell": "270 sites, at least 14.55 Å from their images", "formation energy, eV per atom": {"r²SCAN": -1.35, "PBEsol": -1.34, "RPBE": -0.98, "optB86b-vdW": -1.34}, "r²SCAN mean Bader charges, e": {"Ta": 1.72, "N": -1.72}, "r²SCAN chemical potentials, in eV from the pure elements'": {"Ta-rich": {"Ta": 0.0, "N": -2.7}, "N-rich": {"Ta": -2.7, "N": 0.0}}}, "values": {"migration barrier, eV": {"r²SCAN": 4.06, "PBEsol": 3.95, "RPBE": 3.83, "optB86b-vdW": 3.89}, "vacancy's formation energy, eV": {"against pure Ta": {"r²SCAN": 2.78, "PBEsol": 2.95, "RPBE": 2.15, "optB86b-vdW": 2.82}, "Ta-rich": {"r²SCAN": 2.78, "PBEsol": 2.95, "RPBE": 2.15, "optB86b-vdW": 2.82}, "N-rich": {"r²SCAN": 0.08, "PBEsol": 0.26, "RPBE": 0.19, "optB86b-vdW": 0.14}}, "activation energy with equilibrium vacancies, eV": {"Ta-rich": {"r²SCAN": 6.09, "PBEsol": 6.22, "RPBE": 5.33, "optB86b-vdW": 6.05}, "N-rich": {"r²SCAN": 4.06, "PBEsol": 3.95, "RPBE": 3.83, "optB86b-vdW": 3.89}}, "binding energy of the lowest pair, eV": {"r²SCAN": 0.75, "PBEsol": 0.67, "RPBE": 0.66, "optB86b-vdW": 0.66}, "activation energy at a fixed concentration of vacancies, eV": {"r²SCAN": 3.31, "PBEsol": 3.27, "RPBE": 3.17, "optB86b-vdW": 3.23}, "the path's highest hop that moves the guest": {"in which": "the guest moves 1.63 Å", "its top over the lowest pair, eV": {"r²SCAN": 3.03, "PBEsol": 3.05, "RPBE": 3.11, "optB86b-vdW": 3.07}}, "directions": "That barrier is for travel along [0 0 1] or any equivalent. A vacancy that goes further than 6.1 Å from the guest wasn't tried, and might open more directions at that barrier.", "migration barrier within the (0 0 1) plane or any equivalent (an upper bound), eV": {"r²SCAN": 5.47, "PBEsol": 5.47, "RPBE": 5.21, "optB86b-vdW": 5.34}, "migration barrier in all three dimensions (an upper bound), eV": {"r²SCAN": 6.02, "PBEsol": 5.8, "RPBE": 5.68, "optB86b-vdW": 5.78}, "agreement": "r²SCAN, PBEsol, RPBE and optB86b-vdW put the migration barrier from 3.83 to 4.06 eV, a spread of 6% of r²SCAN's value."}, "rates": {"about": "Each is log₁₀ of a rate in s⁻¹, as ν exp(−E/kT) with that functional's energy. ν is 3.1 THz, the frequency in a sine-shaped well of the limiting hop's r²SCAN height, length and mass. That leaves out the entropy and the number of equivalent hops, which can add two or more decades, and an error of 0.1 eV is 0.75 decades at 400 °C.", "one pair's passages over the highest saddle": {"100 °C": {"r²SCAN": -42.3, "PBEsol": -40.8, "RPBE": -39.2, "optB86b-vdW": -40.1}, "400 °C": {"r²SCAN": -17.9, "PBEsol": -17.0, "RPBE": -16.2, "optB86b-vdW": -16.7}, "800 °C": {"r²SCAN": -6.6, "PBEsol": -6.0, "RPBE": -5.5, "optB86b-vdW": -5.8}}}, "the lowest form, in r²SCAN": {"form": "The guest is on a site of Ta, 0.03 Å from its centre. Empty site: Ta (3.3 Å from the guest).", "guest's nearest atoms' distances, Å": {"N": [1.98, 2.0, 2.01]}, "guest's Bader charge, e": 0.47, "guest's Bader volume, Å³": 18.0, "guest's moment, μB": 0.0, "relaxation volume, Å³": -5.6, "atoms around the guest (x y z from it, Å)": "N -1.00 -1.70 0.03; N -0.98 1.75 0.00; N 2.01 0.00 -0.01; Ta 0.00 -0.03 -2.88; Ta 0.02 0.00 2.90; N -3.14 0.01 0.00; N 1.65 -2.71 0.05; N 1.61 2.75 0.00; Ta -2.49 -1.52 -1.45; Ta 0.03 -2.99 1.34; Ta -2.57 -1.48 1.45; Ta -2.58 1.50 -1.45; Ta 2.56 -1.56 -1.44; Ta -2.58 1.51 1.45; Ta 0.02 3.01 -1.45; Ta 2.62 1.49 -1.45; Ta 0.02 3.02 1.45; Ta 2.62 1.50 1.45; Ta 2.64 -1.50 1.45"}, "the highest saddle, in r²SCAN": {"on a hop in which": "an atom of Ta moves 3.26 Å", "that atom's nearest atoms' distances, Å": {"N": [1.94, 2.22, 2.22, 2.22]}, "guest's nearest atoms' distances, Å": {"N": [1.98, 2.07, 2.08], "Ta": [2.54]}, "guest's Bader charge, e": 0.21, "guest's Bader volume, Å³": 17.5, "guest's moment, μB": 0.0, "relaxation volume, Å³": -1.7, "atoms around the guest (x y z from it, Å)": "N -1.02 1.67 -0.27; N 2.04 -0.16 -0.27; N -0.96 -1.81 -0.37; Ta 0.31 -1.34 -2.13; Ta 0.03 -0.12 2.63; N 1.60 2.60 -0.29; Ta 0.02 2.90 1.16; Ta -2.59 1.38 1.15; N -3.14 -0.12 -0.32; Ta 2.62 1.36 1.16; Ta -2.55 -1.62 1.11; N -1.00 1.65 2.63; N 1.66 -2.81 -0.33; Ta 0.04 -3.13 1.02; Ta 2.66 -1.64 1.15; N 2.07 -0.14 2.63; N -0.98 -1.90 2.58; Ta -0.01 2.85 -1.76; Ta 2.60 1.31 -1.74; Ta -2.55 1.37 -1.78"}, "path": {"about": "Energies here are r²SCAN's with the quicker settings, over form A, which is the lowest with the final ones. These hops can be repeated without end, and each round advances the guest by 2.91 Å along [0 0 1] on average.", "forms": {"A": {"energy, eV": 0.0, "form": "The guest is on a site of Ta, 0.03 Å from its centre. Empty site: Ta (3.3 Å from the guest)."}, "B": {"energy, eV": 0.63, "form": "The guest is on a site of Ta, 0.18 Å from its centre. Empty site: Ta (3.1 Å from the guest)."}, "C": {"energy, eV": 1.51, "form": "The guest lies off the sites, 1.45 Å from the nearest. Empty sites: Ta (1.5 Å from the guest), Ta (1.5 Å from the guest)."}}, "hops": [{"from": "A", "to": "B", "in which": "an atom of Ta moves 3.26 Å", "top, eV": 3.94}, {"from": "B", "to": "C", "in which": "the guest moves 1.63 Å", "top, eV": 2.96}, {"from": "C", "to": "B", "in which": "the guest moves 1.63 Å", "top, eV": 2.96}, {"from": "B", "to": "A", "in which": "an atom of Ta moves 3.26 Å", "top, eV": 3.94}, {"from": "A", "to": "A", "in which": "an atom of Ta moves 2.68 Å", "top, eV": 3.81}]}, "run_times": ["r²SCAN relaxation of the perfect supercell, in our DFT code (270 atoms): 568 s on 16 vCPUs (AMD EPYC).", "r²SCAN single points at the full cutoff, on the fine mesh with a search for lower electronic states, and on the coarse mesh, in our DFT code, 2 runs (269 to 270 atoms): 63 to 91 s each on one H200.", "single points in PBEsol, RPBE, optB86b-vdW, in our DFT code, 2 runs (269 to 270 atoms): 1,193 to 1,600 s each on 8 vCPUs (AMD EPYC, Intel Xeon).", "relaxations of a reference crystal or molecule in each functional, in our DFT code, 8 runs (1 to 6 atoms): 5 to 84 s each on 8 vCPUs (AMD EPYC, Intel Xeon).", "a search for forms and paths with the learned potential PET-OMat-S 1.0, which only proposes structures (269 atoms): 3,632 s on 8 vCPUs (AMD EPYC).", "a stretch of the search for the lowest path, which is many r²SCAN relaxations and elastic bands, in our DFT code (269 atoms): 1,581 s on one H100.", "r²SCAN single points at the full cutoff, on the fine mesh with a search for lower electronic states, and on the coarse mesh, in our DFT code, 7 runs (269 to 270 atoms): 61 to 127 s each on one H100.", "single points in PBEsol, RPBE, optB86b-vdW, in our DFT code, 2 runs (269 to 270 atoms): 21 to 174 s each on one H100.", "a search for single sites' forms with the learned potential PET-OMat-S 1.0, which only proposes structures, 2 runs (269 to 270 atoms): 414 to 2,452 s each on 4 vCPUs (AMD EPYC, Intel Xeon).", "r²SCAN relaxations of one site, in our DFT code (270 atoms): 1,979 s on 16 vCPUs (Intel Xeon 6975P-C).", "r²SCAN relaxations of one site, in our DFT code (269 atoms): 1,953 s on 8 vCPUs (AMD EPYC)."]}